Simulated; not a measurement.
{"formula": "Rb3NaTe2", "space_group": "Ibam", "property": "spin–orbit splittings at the band edges", "method": {"name": "r²SCAN with spin–orbit coupling", "program": "dft", "known_error": "In our tests on 11 semiconductors with no atom heavier than tellurium, r²SCAN's split-off energies were typically 5% under the measured ones (in Carrier and Wei, arXiv:cond-mat/0403409), while its gaps are usually too narrow, and its spin splittings have had only one test against measurement (Sakano et al., arXiv:1205.3005)."}, "notes": ["The bands, and so the gap, were made self-consistent with spin–orbit coupling, with no atom moved.", "The crystal has an inversion, which with time reversal keeps every level twofold, so no band's spins are split.", "Coordinates of k are in the reciprocal axes of the conventional cell.", "The remaining notes are on the crystal's structure and ground state.", "The gap in r²SCAN+rVV10 is typically 20 to 30% too narrow, by our tests.", "With spin–orbit coupling a gap in r²SCAN+rVV10 is usually too narrow, so it needn't be nearer the real one than the gap without."], "structure": {"cell": {"a": 7.969, "b": 17.207, "c": 7.384}, "sites": [["Rb", "4a", 0, 0, 0.25], ["Rb", "8j", 0.2246, 0.322, 0], ["Na", "4b", 0.5, 0, 0.25], ["Te", "8j", 0.2152, 0.6141, 0]], "relaxed_in": "r²SCAN+rVV10", "starting_structure": "a calculated one from the Alexandria database"}, "values": {"r²SCAN_gap_without_the_coupling_eV": 2.39, "r²SCAN_gap_with_the_coupling_eV": 2.23, "valence_top_at": "zone-boundary point k = (0, 1, 0)", "conduction_bottom_at": "Γ", "valence_spin_splitting_meV": 0, "valence_spin_splitting_coefficient_α_eV_Å": 0, "conduction_spin_splitting_meV": 0, "conduction_spin_splitting_coefficient_α_eV_Å": 0}, "ground_state": {"method": "r²SCAN+rVV10", "program": "dft", "energy_above_hull_meV_per_atom": 42, "magnetic_order": "none"}, "notes_on_the_results": {"notes": ["Without the coupling, neither edge is a threefold level that lies clear of the other bands, so no split-off energy is given."]}, "run_times": {"this_property": ["r²SCAN single point, 2 runs (12 atoms): 8 s (3×3×3 k-mesh) and 15 s (75 k-points) on 4 vCPUs (Intel Xeon).", "r²SCAN single point with band energies (12 atoms, 3×3×3 k-mesh, bands at 45 k-points): 16 s on 16 vCPUs (Intel Xeon).", "r²SCAN single point with band energies (12 atoms, 3×3×3 k-mesh, bands at 10 k-points): 15 s on 4 vCPUs (Intel Xeon).", "r²SCAN+SOC single point with band energies (12 atoms, 3×3×3 k-mesh, with a search for the band edges over many further k-points): 17 s on 16 vCPUs (Intel Xeon).", "Together these used 11 vCPU-minutes."]}}